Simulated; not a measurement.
{"formula": "RbK2Bi", "space_group": "P-6m2", "property": "effective masses", "method": {"name": "r²SCAN+rVV10 without spin–orbit coupling or phonons, as the bare bands' conductivity masses, averaged over each edge's carriers at 300 K", "program": "The DFT code and BoltzTraP2 26.3.1"}, "notes": ["A carrier's mass is the harmonic mean over directions.", "The distance to the next band is the least at one k-point, among the states within 0.1 eV of the edge.", "The remaining notes are on the crystal's structure and ground state.", "Without spin–orbit coupling, the gap in r²SCAN+rVV10 of a compound of Pb, Bi or Po can be far wider than the real one, as it is in PbTe and Bi₂Te₃.", "With spin–orbit coupling a gap in r²SCAN+rVV10 is usually too narrow, so it needn't be nearer the real one than the gap without."], "caution": "Some of these results are doubtful; see the notes after them.", "structure": {"cell": {"a": 6.18, "c": 11.144}, "sites": [["Rb", "2g", 0, 0, 0.3341], ["K", "1c", "1/3", "2/3", 0], ["K", "1d", "1/3", "2/3", 0.5], ["K", "2i", "2/3", "1/3", 0.1673], ["Bi", "1a", 0, 0, 0], ["Bi", "1f", "2/3", "1/3", 0.5]], "relaxed_in": "r²SCAN+rVV10", "starting_structure": "a calculated one from the Open Quantum Materials Database"}, "values": {"electron_mass_mₑ": 0.12, "electron_masses_by_direction_mₑ": {"in the ab plane": 0.14, "along c": 0.1}, "electron_density_of_states_mass_mₑ": 0.11, "effective_density_of_conduction_states_at_300_K_per_cm3": 9.5e+17, "conduction_bottom_at": "Γ", "distance_to_the_next_conduction_band_eV": 1.94, "hole_mass_mₑ": 4.1, "hole_masses_by_direction_mₑ": {"in the ab plane": 6.0, "along c": 2.5}, "hole_density_of_states_mass_mₑ": 7.6, "effective_density_of_valence_states_at_300_K_per_cm3": 5.3e+20, "valence_top_at": "H", "distance_to_the_next_valence_band_eV": 0.0}, "ground_state": {"method": "r²SCAN+rVV10", "program": "dft", "energy_above_hull_meV_per_atom": 22, "magnetic_order": "none"}, "notes_on_the_results": {"notes": ["Spin–orbit coupling, which is left out, takes much of HSE06's gap, so the real masses may be far from these, and even several times lighter.", "With spin–orbit coupling HSE06 leaves little or no gap, so the real crystal may be a semimetal without these band edges.", "The remaining notes are on the crystal's structure and ground state.", "The crystal lies 22 meV per atom above another structure of this formula, one from the Materials Project in space group Fm-3m.", "Spin–orbit coupling takes the ground state's density of states at the Fermi level from 0.00 to 0.25 per eV per atom."], "on_the_method": {"known_error": "We have no test on bands as narrow as its holes', whose masses depend strongly on the functional, and whose real carriers often hop as small polarons."}}, "run_times": {"this_property": ["r²SCAN+rVV10 single point with band energies, 2 runs (8 atoms, 75 k-points): 17 s (bands at 24 k-points) and 21 s (bands at 25 k-points) on 4 vCPUs (Intel Xeon).", "r²SCAN+rVV10 single point with band energies, 4 runs (8 atoms, 75 k-points): from 11 s (bands at 171 k-points) to 30 s (bands at 320 k-points) on 16 vCPUs (Intel Xeon), summing to 83 s.", "BoltzTraP2, band interpolation and Boltzmann transport (8 atoms, 6 bands, 315 irreducible k-points): 10 s on 4 vCPUs (AMD EPYC).", "Together these used 25 vCPU-minutes."]}}